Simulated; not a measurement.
{"formula": "K3NaBe2F8", "space_group": "P-3m1", "property": "Bader charges", "method": {"name": "r²SCAN, with Bader's analysis of the density", "program": "our DFT code", "known_error": "In our tests on over 100 crystals, our DFT code's and VASP's mean charges of an element differed by 0.01 e in the median, and by about 0.3 e at most, in perchlorates, where our DFT code's match a calculation with all the electrons."}, "notes": ["A Bader charge is not an oxidation state: in a salt it's usually smaller, and in an alloy it also counts how the atoms share the space.", "Our own script averages the atoms' charges, and gives any maximum of the density on a bond between two like atoms of a non-metal or metalloid to those atoms.", "The remaining notes are on the crystal's structure and ground state.", "The gap of a halide in r²SCAN is typically 25 to 35% too narrow, by our tests."], "values": {"mean_charges_e": {"K": 0.9, "Na": 0.9, "Be": 1.78, "F": -0.9}, "mean_basin_volumes_Å3": {"K": 18.7, "Na": 7.4, "Be": 1.3, "F": 15.7}}, "structure": {"cell": {"a": 5.572, "c": 7.141}, "sites": [["K", "1a", 0, 0, 0], ["K", "2d", "1/3", "2/3", 0.3356], ["Na", "1b", 0, 0, 0.5], ["Be", "2d", "1/3", "2/3", 0.7736], ["F", "2d", "1/3", "2/3", 0.9848], ["F", "6i", 0.1831, 0.8169, 0.6903]], "relaxed_in": "r²SCAN", "starting_structure": "a calculated one from the Materials Project"}, "ground_state": {"method": "r²SCAN", "program": "our DFT code", "energy_above_hull_meV_per_atom": 0, "magnetic_order": "none"}, "run_times": {"this_property": ["Our DFT code, r²SCAN single point with Bader charges (14 atoms, 243 k-points): 17 s on 4 vCPUs (Intel Xeon)."]}}